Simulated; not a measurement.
{"material": "amorphous SiO₂/largely crystalline HfO₂ with an oxide layer of 75% Nb and 25% Ba", "family": "dipole layers between amorphous silica and largely crystalline hafnia", "design": {"dopant": "Nb", "codopant": "Ba", "share": 25}, "added_cations_1e14_per_cm2": {"Ba": 1.81, "Nb": 5.44}, "method": "Learned potentials made this structure. NEP89 quenched the two films, and PET-MAD relaxed them, and then, with every mass set to 25 u, melted the middle of the stack at 5000 K, held it at 3200 K for 4.5 ps, cooled it to 1400 K in 9 ps and then to 100 K, and relaxed it. r²SCAN at 500 eV (PAW, Γ point, dipole correction) then relaxed it for up to 12 steps, towards 0.12 eV/Å. Atoms tagged 0 stayed where the potentials put them, and those tagged 2 moved as one body. The undoped stacks' and crystalline oxides' values were calculated beforehand in the DFT code, with the same PAW files. A threshold shift is the vacuum step of a blank, which is the same stack with a layer of HfO₂, less this stack's.", "check_against_measurements": "This method missed its check: for six elements, differences between mean shifts were 0.32 V off, where 0.25 was allowed and predicting no change gives 0.44. That supports a large change's direction, and not its size. The other quantities are unchecked. No measured shift was compared for Ba. No measured shift was compared for Nb.", "limits": "There is no silicon channel, gate metal or fixed charge, and the layer was put at the interface by hand. The potentials have no explicit long-range electrostatics. PET-MAD's energies favour large dipoles more than r²SCAN's do, so it probably exaggerates differences between layers. The slab's free faces can set its gap. The melt's height is fixed by an assumed volume for each oxide, which the added thickness mostly repeats.", "note": "This is one small glass. Its step scatters from glass to glass by 0.6 to 1.2 V, depending on the layer, so only the mean of many is a prediction. A state's shares are as the DFT code divides it among the atoms, and another division would give other shares.", "zero_of_the_shifts": "The blank only adds HfO₂ to HfO₂, which should shift nothing, yet its vacuum step lies 0.26 ± 0.05 V from that of the stack with no layer, for an unknown cause. So the zero of these shifts is unsure by about that much, and those from the blank were mostly more negative than the measured ones.", "threshold_shift_of_all_cells_V": {"mean": -0.672, "standard_error": 0.066, "cells": 127, "mean_from_the_stack_with_no_layer": -0.406}, "r2SCAN": {"vacuum_step_hafnia_less_silica_eV": -0.644, "slab_gap_eV": 3.193, "highest_filled_state_shares": {"O": 0.96, "Si": 0.0, "Hf": 0.04, "Nb": 0.0, "Ba": 0.0}, "lowest_empty_state_shares": {"O": 0.35, "Si": 0.01, "Hf": 0.03, "Nb": 0.6, "Ba": 0.01}, "threshold_shift_V": -0.459, "largest_force_left_eV_per_angstrom": 0.075, "dopants": {"Ba": {"effective_coordination_number": 6.75, "oxygen_bond_angstrom": 2.825, "share_of_its_oxygens_on_Si": 0.2, "share_of_its_oxygens_on_Hf": 0.6}, "Nb": {"effective_coordination_number": 4.72, "oxygen_bond_angstrom": 1.92, "share_of_its_oxygens_on_Si": 0.14, "share_of_its_oxygens_on_Hf": 0.68}}, "Si_O_Si_bridges": 45, "oxygens_on_one_Si": 6, "O_O_bonds": 0}, "structure_from_the_learned_potentials": {"cell_angstrom": [10.5, 10.5, 30.0], "elements": "O Si O Si O O Si Si O Si O Si O O O O Si O O O O Si Si O O O Si O O O O O Si O O O O Si O O O O Si O O Si Si Si O O O Si O O Si O O O O O O Si Si O O O O O Si Si Si Si O O O O O Hf O Hf O Hf O O O O Hf O O O Hf O O O Hf Hf O O O O O Hf O O O Hf O O O O O Hf Hf Hf Hf Hf Hf O O Hf O O O O Hf Hf O Hf O O Hf O Hf O O O O Hf Hf Hf O O O O Nb Nb O O O O Ba O Ba Nb Nb O O O O Nb O O O O O O O O Nb", "tags": "1100011110000011101010000110011010101000100101000000110010011111111111001212111211112212122112111112212212221221121221222122121222221111221212111111111111111111111111111", "positions_angstrom": [[0.705, 1.775, 15.397], [6.098, 2.623, 11.003], [5.775, 4.204, 5.647], [0.482, 7.724, 6.29], [7.397, 4.171, 7.657], [2.853, 3.59, 9.996], [5.396, 10.243, 11.082], [0.571, 0.765, 10.941], [5.312, 4.027, 10.931], [7.151, 4.893, 6.21], [1.87, 5.605, 8.526], [2.647, 4.184, 8.536], [4.549, 8.046, 6.548], [10.038, 4.964, 7.522], [6.974, 2.45, 9.696], [7.623, 5.178, 9.88], [6.647, 6.448, 9.78], [0.224, 9.252, 5.746], [7.722, 7.653, 9.737], [6.677, 8.81, 7.661], [5.097, 1.352, 11.071], [1.114, 0.074, 6.199], [10.056, 5.0, 5.891], [2.691, 8.866, 8.452], [0.391, 0.531, 7.567], [1.245, 2.153, 11.426], [2.142, 3.476, 11.432], [0.072, 7.45, 7.866], [1.223, 1.496, 5.418], [10.116, 5.927, 10.015], [9.488, 2.544, 13.421], [8.544, 4.627, 5.386], [2.627, 8.943, 10.094], [0.797, 4.043, 5.41], [3.655, 5.944, 11.997], [3.434, 2.932, 5.702], [6.674, 9.964, 10.101], [5.918, 7.465, 7.179], [4.088, 4.281, 7.801], [10.306, 6.548, 5.408], [0.94, 9.751, 14.368], [8.363, 1.619, 7.752], [0.286, 5.98, 8.547], [9.367, 3.4, 10.732], [2.669, 10.062, 6.252], [5.095, 5.302, 11.907], [9.507, 0.617, 8.374], [7.537, 9.067, 9.007], [5.611, 6.534, 8.472], [2.092, 7.518, 6.238], [8.942, 9.605, 8.479], [4.738, 3.371, 6.604], [7.187, 2.629, 12.231], [9.946, 1.062, 9.843], [7.131, 2.637, 8.142], [1.788, 3.089, 7.664], [8.605, 4.938, 12.336], [5.706, 2.26, 7.375], [6.842, 6.506, 6.242], [5.95, 6.509, 11.252], [4.133, 9.337, 10.635], [8.719, 3.245, 12.239], [2.1, 6.383, 12.018], [2.058, 7.599, 10.877], [1.394, 4.907, 11.68], [1.67, 10.198, 10.436], [1.637, 6.748, 13.501], [10.287, 0.22, 12.232], [4.098, 3.597, 13.857], [8.994, 4.996, 10.697], [1.808, 2.898, 6.026], [3.081, 8.616, 6.886], [0.254, 0.239, 19.054], [1.997, 9.041, 24.61], [0.23, 3.065, 18.672], [5.498, 9.039, 24.606], [5.645, 7.819, 20.024], [0.328, 6.966, 20.579], [1.833, 9.646, 17.19], [3.748, 2.641, 24.172], [3.723, 3.128, 18.942], [3.757, 1.575, 20.368], [7.573, 0.268, 18.7], [0.311, 5.575, 19.164], [3.75, 4.111, 22.781], [7.25, 4.11, 22.79], [2.018, 4.317, 19.161], [2.006, 6.598, 24.554], [2.095, 5.548, 20.912], [0.247, 4.114, 22.793], [7.247, 2.637, 24.176], [8.967, 8.007, 20.784], [5.456, 0.355, 20.971], [8.997, 6.597, 24.561], [3.8, 6.971, 20.474], [0.208, 1.665, 20.424], [1.915, 2.768, 20.575], [8.041, 7.536, 18.53], [3.312, 8.189, 18.822], [2.001, 3.79, 24.602], [7.252, 1.384, 22.59], [7.19, 1.306, 20.467], [3.756, 6.639, 22.595], [0.24, 1.388, 22.595], [3.041, 7.294, 15.811], [5.5, 5.228, 23.078], [0.245, 9.359, 22.796], [7.25, 6.637, 22.599], [7.806, 7.061, 15.729], [3.746, 9.359, 22.789], [8.996, 3.788, 24.61], [0.098, 3.291, 16.524], [1.724, 5.65, 15.312], [3.749, 7.89, 24.182], [9.154, 9.38, 19.279], [0.247, 7.892, 24.189], [8.998, 5.229, 23.085], [1.993, 0.254, 20.948], [5.499, 1.345, 24.542], [7.248, 7.889, 24.186], [3.746, 1.384, 22.59], [8.981, 0.19, 20.946], [7.25, 9.356, 22.791], [5.499, 6.595, 24.555], [8.066, 0.467, 16.69], [0.246, 2.641, 24.18], [1.702, 4.494, 17.089], [5.499, 10.473, 23.073], [0.25, 6.64, 22.604], [8.996, 9.04, 24.614], [1.996, 10.476, 23.078], [5.495, 3.787, 24.602], [7.246, 6.75, 20.468], [5.709, 4.476, 17.247], [5.351, 4.636, 13.406], [9.078, 5.47, 20.981], [1.996, 1.349, 24.546], [8.996, 10.477, 23.079], [9.131, 4.4, 19.265], [2.001, 5.23, 23.08], [2.031, 8.152, 20.861], [8.994, 1.346, 24.553], [9.126, 5.204, 17.265], [3.784, 5.632, 18.904], [2.046, 9.503, 19.303], [5.092, 0.302, 14.395], [0.409, 7.346, 16.066], [3.661, 9.9, 14.901], [8.694, 2.36, 16.683], [3.398, 0.325, 18.915], [7.477, 4.443, 15.237], [5.865, 2.697, 19.94], [5.263, 7.919, 17.295], [9.09, 7.143, 16.943], [5.306, 4.354, 18.989], [4.822, 2.204, 14.376], [3.27, 3.162, 12.549], [5.639, 10.04, 12.721], [3.173, 4.366, 14.859], [10.285, 0.774, 14.067], [0.038, 4.613, 15.072], [8.833, 2.679, 20.328], [5.405, 5.458, 20.941], [7.213, 5.077, 19.247], [6.233, 10.497, 15.848], [0.346, 8.256, 18.97], [9.109, 9.319, 17.107], [8.725, 0.192, 14.76], [1.798, 8.718, 15.688]]}, "structure_after_r2SCAN": {"cell_angstrom": [10.5, 10.5, 30.0], "elements": "O Si O Si O O Si Si O Si O Si O O O O Si O O O O Si Si O O O Si O O O O O Si O O O O Si O O O O Si O O Si Si Si O O O Si O O Si O O O O O O Si Si O O O O O Si Si Si Si O O O O O Hf O Hf O Hf O O O O Hf O O O Hf O O O Hf Hf O O O O O Hf O O O Hf O O O O O Hf Hf Hf Hf Hf Hf O O Hf O O O O Hf Hf O Hf O O Hf O Hf O O O O Hf Hf Hf O O O O Nb Nb O O O O Ba O Ba Nb Nb O O O O Nb O O O O O O O O Nb", "tags": "1100011110000011101010000110011010101000100101000000110010011111111111001212111211112212122112111112212212221221121221222122121222221111221212111111111111111111111111111", "positions_angstrom": [[0.822, 1.962, 15.374], [6.102, 2.628, 11.006], [5.775, 4.204, 5.647], [0.482, 7.724, 6.29], [7.397, 4.171, 7.657], [2.851, 3.605, 10.002], [5.406, 10.253, 11.111], [0.57, 0.793, 10.953], [5.322, 4.033, 10.939], [7.151, 4.893, 6.21], [1.87, 5.605, 8.526], [2.647, 4.184, 8.536], [4.549, 8.046, 6.548], [10.038, 4.964, 7.522], [6.976, 2.456, 9.695], [7.619, 5.175, 9.854], [6.654, 6.452, 9.772], [0.224, 9.252, 5.746], [7.737, 7.646, 9.712], [6.677, 8.81, 7.661], [5.097, 1.362, 11.058], [1.114, 0.074, 6.199], [10.056, 5.0, 5.891], [2.691, 8.866, 8.452], [0.391, 0.531, 7.567], [1.263, 2.178, 11.441], [2.144, 3.517, 11.445], [0.072, 7.45, 7.866], [1.223, 1.496, 5.418], [10.109, 5.936, 10.009], [9.53, 2.678, 13.436], [8.544, 4.627, 5.386], [2.631, 8.972, 10.094], [0.797, 4.043, 5.41], [3.662, 5.963, 11.901], [3.434, 2.932, 5.702], [6.677, 9.949, 10.118], [5.918, 7.465, 7.179], [4.088, 4.281, 7.801], [10.306, 6.548, 5.408], [1.102, 9.956, 14.339], [8.363, 1.619, 7.752], [0.286, 5.98, 8.547], [9.361, 3.419, 10.74], [2.669, 10.062, 6.252], [5.104, 5.325, 11.892], [9.507, 0.617, 8.374], [7.537, 9.067, 9.007], [5.611, 6.534, 8.472], [2.092, 7.518, 6.238], [8.942, 9.605, 8.479], [4.738, 3.371, 6.604], [7.193, 2.63, 12.233], [9.958, 1.081, 9.834], [7.131, 2.637, 8.142], [1.788, 3.089, 7.664], [8.573, 4.98, 12.313], [5.706, 2.26, 7.375], [6.842, 6.506, 6.242], [5.978, 6.523, 11.247], [4.134, 9.36, 10.646], [8.706, 3.284, 12.246], [2.115, 6.416, 11.99], [2.052, 7.626, 10.847], [1.386, 4.945, 11.673], [1.666, 10.22, 10.443], [1.693, 6.812, 13.471], [10.271, 0.299, 12.251], [4.093, 3.706, 13.883], [8.981, 5.008, 10.685], [1.808, 2.898, 6.026], [3.081, 8.616, 6.886], [0.34, 0.619, 19.074], [2.068, 9.474, 24.63], [0.282, 3.412, 18.69], [5.568, 9.472, 24.626], [5.708, 8.226, 20.054], [0.397, 7.338, 20.59], [1.863, 9.958, 17.202], [3.819, 3.074, 24.192], [3.81, 3.508, 18.999], [3.815, 1.942, 20.386], [7.663, 0.663, 18.708], [0.39, 5.941, 19.158], [3.821, 4.544, 22.801], [7.32, 4.542, 22.81], [2.097, 4.685, 19.185], [2.077, 7.031, 24.574], [2.167, 5.958, 20.92], [0.318, 4.547, 22.813], [7.318, 3.07, 24.196], [9.037, 8.41, 20.806], [5.521, 0.783, 20.983], [9.068, 7.03, 24.581], [3.866, 7.363, 20.488], [0.268, 2.056, 20.443], [1.968, 3.168, 20.596], [8.076, 7.949, 18.556], [3.39, 8.572, 18.834], [2.072, 4.222, 24.622], [7.322, 1.817, 22.61], [7.272, 1.706, 20.485], [3.827, 7.072, 22.616], [0.311, 1.821, 22.615], [3.048, 7.493, 15.859], [5.571, 5.661, 23.098], [0.316, 9.792, 22.816], [7.321, 7.07, 22.619], [7.833, 7.44, 15.751], [3.817, 9.792, 22.809], [9.066, 4.221, 24.63], [0.24, 3.443, 16.546], [1.772, 5.87, 15.348], [3.82, 8.323, 24.202], [9.233, 9.772, 19.308], [0.318, 8.325, 24.209], [9.068, 5.662, 23.106], [2.072, 0.656, 20.962], [5.57, 1.778, 24.562], [7.319, 8.322, 24.206], [3.817, 1.817, 22.61], [9.065, 0.6, 20.96], [7.321, 9.789, 22.812], [5.57, 7.028, 24.575], [8.125, 0.782, 16.701], [0.317, 3.074, 24.2], [1.794, 4.746, 17.103], [5.569, 10.906, 23.093], [0.32, 7.073, 22.624], [9.066, 9.473, 24.634], [2.067, 10.909, 23.099], [5.566, 4.22, 24.622], [7.312, 7.164, 20.492], [5.808, 4.838, 17.251], [5.36, 4.715, 13.405], [9.16, 5.879, 20.985], [2.067, 1.782, 24.566], [9.067, 10.91, 23.1], [9.198, 4.793, 19.276], [2.072, 5.663, 23.1], [2.095, 8.564, 20.882], [9.065, 1.779, 24.573], [9.13, 5.623, 17.3], [3.859, 6.013, 18.905], [2.112, 9.881, 19.326], [5.156, 0.43, 14.416], [0.431, 7.622, 16.063], [3.769, 10.014, 15.001], [8.795, 2.661, 16.663], [3.446, 0.715, 18.913], [7.653, 4.812, 15.224], [6.003, 3.105, 19.906], [5.336, 8.196, 17.299], [9.117, 7.518, 16.975], [5.398, 4.742, 18.996], [4.798, 2.309, 14.403], [3.259, 3.241, 12.582], [5.662, 10.092, 12.746], [3.182, 4.537, 14.852], [10.374, 0.931, 14.074], [0.062, 4.806, 15.151], [8.897, 3.08, 20.339], [5.468, 5.863, 20.952], [7.284, 5.492, 19.274], [6.327, 10.723, 15.846], [0.408, 8.625, 18.996], [9.21, 9.692, 17.145], [8.835, 0.373, 14.801], [1.854, 8.962, 15.745]]}, "run_times": ["melt and quench of 2 cells with the learned potential PET-MAD, 64 runs (169 atoms): 2,236 to 5,344 s each on 4 vCPUs (AMD EPYC, Intel Xeon).", "r²SCAN relaxation, 127 runs (169 atoms): 127 to 1,087 s each on 16 vCPUs (AMD EPYC, Intel Xeon).", "HSE06 single point, 4 runs (169 atoms): 777 to 958 s each on 16 vCPUs (Intel Xeon)."]}